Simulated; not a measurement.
{"formula": "CuCdGaS3", "space_group": "Cm", "property": "point defect", "of": {"defect": "F on S's site", "site": ["S", "2a", 0.5075, 0, 0.2279]}, "method": {"name": "r²SCAN supercell at one k-point, searched from several starting structures in PBEsol, corrected for its size, and set against HSE06's band edges", "program": "VASP 6.6.1, with our DFT code for the band edges and the permittivity, and pydefect 0.10.1 for the correction", "known_error": "Twenty donors' levels were 0.15 eV from measured ones on average, but the seven deeper than 0.1 eV were 0.4 off and the worst 1.4; formation energies were 0.5 eV off for Schottky and Frenkel pairs, nearly all in halides, and a like calculation of neutral oxygen vacancies was 0.8 eV off."}, "notes": ["F₂ is taken as no richer than at 1000 K and 1 bar, and all else is at 0 K.", "The remaining notes are on the crystal's structure and ground state.", "r²SCAN puts Cu's and Ag's filled d levels too high, so such a compound's gap is typically 0.6 to 1.1 eV too narrow, and can close."], "caution": "Some of these results are doubtful; see the notes after them.", "structure": {"cell": {"a": 12.859, "b": 3.847, "c": 5.548, "beta": 115.39}, "sites": [["Cu", "2a", 0, 0, 0], ["Cd", "2a", 0.3315, 0, 0.3166], ["Ga", "2a", 0.6579, 0, 0.6318], ["S", "2a", 0.1497, 0, 0.87], ["S", "2a", 0.5075, 0, 0.2279], ["S", "2a", 0.8307, 0, 0.6121]], "relaxed_in": "r²SCAN", "starting_structure": "a calculated one, made by putting other elements into a structure from the Materials Project or the Crystallography Open Database and relaxing it with the learned potential PET-OMat"}, "values": {"host_band_gap_eV": 1.42, "stable_charges": [1, 0, -1], "transition_levels": [{"charges": "+1/0", "above_valence_band_eV": 1.39, "below_conduction_band_eV": 0.02, "kind": "shallow donor"}, {"charges": "0/-1", "above_valence_band_eV": 1.4, "below_conduction_band_eV": 0.02}], "formation_energy_with_fermi_level_at_valence_band_top_eV": {"+1": 0.37, "0": 1.77, "-1": 3.16}, "formation_energy_with_fermi_level_in_mid_gap_eV": 1.08, "growth_for_these_energies": {"favours_the_defect": "most", "chemical_potentials_from_elements_at_0_K_eV": {"F": -3.75, "S": -1.23}, "in_equilibrium_with": ["the phases into which the crystal would decompose, in its place", "solid CuGaS₂ from the Materials Project", "solid Cu₃Ga from the Materials Project", "solid GaF₃ from the Materials Project"]}}, "ground_state": {"method": "r²SCAN", "program": "our DFT code", "energy_above_hull_meV_per_atom": 28, "magnetic_order": "none"}, "notes_on_the_results": {"notes": ["Charges from +1 to −1 were calculated, in a supercell of 48 atoms whose images lie 9.5 Å apart. There, at one mean-value k-point, away from Γ, VASP relaxed 14 defect structures with PBEsol, and then, with r²SCAN, the best at each charge that the defect held. A relaxation stops, often at its first step in the second functional, once it is predicted to gain under 4 meV more in the first or 8 meV in the second, and that gain is counted. One that runs out of steps may have up to 50 meV left. The size correction (after Kumagai and Oba) uses a static permittivity of 9.8 to 11.1 by axis. Of three sites it is on the one that is lowest at a charge of +1, by 0.01 and 0.36 eV in PBEsol. Its other charges were started only there, and on another site its levels may differ.", "Aligned by the mean electrostatic potential, HSE06's valence-band top lies 0.68 eV below r²SCAN's, and its conduction-band bottom 0.16 eV above r²SCAN's, whose gap is 0.57 eV with the supercell's settings. Unless it is said below, a deep level stays put while those edges move, so its depth changes by that edge's shift.", "The level (+1/0) is shallow: no deeper state of its electron was found by a search that began in PBEsol, and a hydrogen-like model with a calculated band mass of 0.16 free-electron masses binds it by roughly 0.021 eV.", "At a charge of +1, it has 1 Ga at 1.86 Å and 1 Cd at 2.35 Å, where S had 1 Ga at 2.25 Å, 2 Cu at 2.28 Å and 1 Cd at 2.51 Å (of which 2 Cu are now 3.27 Å away), and lies 0.7 Å off the site. At a charge of −1, it has 1 Ga at 2.11 Å, 1 Cd at 2.21 Å and 1 Cu at 2.29 Å, where S had 1 Ga at 2.25 Å, 2 Cu at 2.28 Å and 1 Cd at 2.51 Å (of which 1 Cu is now 3.33 Å away), and lies 1.0 Å off the site, and one Ga atom has moved 1.3 Å towards the defect's site.", "These energies put the crystal 28 meV per atom above its competing phases of other formulas, which is within the functional's error, so it is taken as level with them, which narrows the chemical potentials' range or fixes them.", "The level (0/−1) lies so near the conduction-band bottom that the charge −1 may not be stable. Only the nearest neighbours are listed, so longer bonds may be left out."]}, "run_times": {"this_property": ["Our DFT code, r²SCAN single point (6 atoms, 64 k-points): 9 s on 4 vCPUs (AMD EPYC).", "Our DFT code, HSE06 single point with band energies (6 atoms, 135 k-points, bands at 1 k-point): 70 s on 16 vCPUs (AMD EPYC).", "Our DFT code, r²SCAN single point with band energies (6 atoms, 144 k-points, bands at 4 k-points): 10 s on 4 vCPUs (AMD EPYC).", "Our DFT code, r²SCAN DFPT Γ-point phonons, permittivity and Born charges with their ground state (6 atoms, 320 k-points, further k-points of its own for the field's response): 63 s on 16 vCPUs (AMD EPYC).", "pydefect, finite-size charge corrections, 14 runs: 2 to 3 s each on 4 vCPUs (AMD EPYC), summing to 37 s.", "Its runs, timed or not, include those on the perfect crystal, and any on an element, but not those behind its hull of competing phases."]}}